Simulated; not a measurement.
{"formula": "YBiSe3", "space_group": "P2_1/m", "property": "self-trapping of a carrier as a small polaron", "of": {"carrier": "hole"}, "method": {"name": "r²SCAN+rVV10 supercell at one k-point, searched from several distortions in PBEsol, with the carrier's self-interaction avoided by taking its energy from an orbital of the distorted, neutral cell and its forces from a run with a twentieth of it, and corrected for the cell's size", "program": "VASP 6.6.1, with our DFT code for the permittivities, and pydefect 0.10.1 for the correction", "known_error": "In 34 cases in oxides and halides, of which only three were free holes, it agreed with measurement on whether a carrier traps itself."}, "notes": ["A starting distortion around a single atom was calculated for Se and Bi, and for no other element.", "Only a few of the crystal's bonds and sites were distorted, so a trap elsewhere isn't ruled out.", "The values leave out spin–orbit coupling.", "The remaining notes are on the crystal's structure and ground state.", "Without spin–orbit coupling, the gap in r²SCAN+rVV10 of a compound of Pb, Bi or Po can be far wider than the real one, as it is in PbTe and Bi₂Te₃.", "With spin–orbit coupling a gap in r²SCAN+rVV10 is usually too narrow, so it needn't be nearer the real one than the gap without."], "values": {"trapping_energy_eV": 0.0}, "structure": {"cell": {"a": 7.117, "b": 4.118, "c": 10.389, "beta": 100.81}, "sites": [["Y", "2e", 0.235, 0.25, 0.4784], ["Bi", "2e", 0.3505, 0.25, 0.8555], ["Se", "2e", 0.5559, 0.25, 0.3531], ["Se", "2e", 0.748, 0.25, -0.0154], ["Se", "2e", 0.9761, 0.25, 0.6638]], "relaxed_in": "r²SCAN+rVV10", "starting_structure": "a calculated one from the Alexandria database"}, "ground_state": {"method": "r²SCAN+rVV10", "program": "our DFT code", "energy_above_hull_meV_per_atom": 36, "magnetic_order": "none"}, "notes_on_the_results": {"notes": ["The supercell has 50 atoms, and its images lie 10.9 Å apart. In that cell, at one mean-value k-point, away from Γ, VASP relaxed six starting distortions with PBEsol, and then with r²SCAN+rVV10 the lowest that stayed localised and the likeliest that didn't. In r²SCAN+rVV10, at that k-point, the undistorted cell's highest filled orbital is 78% on Se, 16% on Bi and 6% on Y, counting only what lies within spheres about the atoms.", "No self-trapped hole was found. Held on a pair of Se that were 3.96 Å apart, it costs 0.66 eV more than a free hole at the valence-band top, and is on the verge of spreading out. So the trapping energy is given as 0. A large polaron, wider than the cell, isn't ruled out."]}, "run_times": {"this_property": ["Our DFT code, r²SCAN single point, 2 runs (10 atoms): 10 s (36 k-points) and 18 s (144 k-points) on 4 vCPUs (AMD EPYC).", "Our DFT code, r²SCAN single point with band energies (10 atoms, 36 k-points, bands at 89 k-points): 8 s on 16 vCPUs (AMD EPYC).", "Our DFT code, r²SCAN single point with band energies, 2 runs (10 atoms, 36 k-points): 14 s (bands at 19 k-points) and 16 s (bands at 41 k-points) on 4 vCPUs (AMD EPYC).", "Our DFT code, r²SCAN DFPT Γ-point phonons, permittivity and Born charges with their ground state (10 atoms, 48 k-points, further k-points of its own for the field's response): 1.7 min on 16 vCPUs (AMD EPYC).", "pydefect, finite-size charge corrections, 4 runs: 3 to 5 s each on 4 vCPUs (AMD EPYC), summing to 16 s."]}}